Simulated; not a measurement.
{"formula": "Rb3Tl3CdBr8", "space_group": "R-3m", "property": "spin–orbit splittings at the band edges", "method": {"name": "r²SCAN with spin–orbit coupling", "program": "dft", "known_error": "In our tests on 11 semiconductors with no atom heavier than tellurium, r²SCAN's split-off energies were typically 5% under the measured ones (in Carrier and Wei, arXiv:cond-mat/0403409), while its gaps are usually too narrow, and its spin splittings have had only one test against measurement (Sakano et al., arXiv:1205.3005)."}, "notes": ["The bands, and so the gap, were made self-consistent with spin–orbit coupling, with no atom moved.", "The crystal has an inversion, which with time reversal keeps every level twofold, so no band's spins are split.", "The ground state's gap with the coupling is from another run, whose band edges were sought in another way.", "Coordinates of k are in the reciprocal axes of the conventional cell.", "The remaining notes are on the crystal's structure and ground state.", "Without spin–orbit coupling, the gap in r²SCAN+rVV10 of a halide of Tl or Pb is typically about 10% too narrow."], "structure": {"cell": {"a": 9.495, "c": 22.626}, "sites": [["Rb", "9d", 0.5, 0, 0.5], ["Tl", "9e", 0.5, 0, 0], ["Cd", "3b", 0, 0, 0.5], ["Br", "6c", 0, 0, 0.2522], ["Br", "18h", 0.1395, 0.8605, 0.5722]], "relaxed_in": "r²SCAN+rVV10", "starting_structure": "a calculated one from the Alexandria database"}, "values": {"r²SCAN_gap_without_the_coupling_eV": 3.67, "r²SCAN_gap_with_the_coupling_eV": 3.58, "valence_top_at": "zone-boundary point k = (0, 0, 1.5)", "conduction_bottom_at": "zone-boundary point k = (0, 0, 1.5)", "valence_spin_splitting_meV": 0, "valence_spin_splitting_coefficient_α_eV_Å": 0, "conduction_spin_splitting_meV": 0, "conduction_spin_splitting_coefficient_α_eV_Å": 0}, "ground_state": {"method": "r²SCAN+rVV10", "program": "dft", "energy_above_hull_meV_per_atom": 51, "magnetic_order": "none"}, "notes_on_the_results": {"notes": ["Without the coupling, the valence edge at the zone-boundary point k = (0, 0, 1.5) has three levels within 2.8 meV. With it, the second pair of levels there lies 21 meV lower than the first, and the third 64 meV lower. The closest fit to one threefold level has a split-off energy of 54 meV. That doesn't count as a value, since the fit misses one of the levels by 9.5 meV.", "Without the coupling, the conduction edge isn't a threefold level that lies clear of the other bands, so it gets no split-off energy."]}, "run_times": {"this_property": ["r²SCAN single point, 2 runs (15 atoms): 15 s (16 k-points) and 30 s (4×4×4 k-mesh) on 4 vCPUs (Intel Xeon).", "r²SCAN single point with band energies, 2 runs (15 atoms, 16 k-points): 6 s (bands at 24 k-points) and 11 s (bands at 30 k-points) on 16 vCPUs.", "r²SCAN+SOC single point with band energies (15 atoms, 16 k-points, with a search for the band edges over many further k-points): 18 s on 16 vCPUs (Intel Xeon).", "Together these used 12 vCPU-minutes."]}}